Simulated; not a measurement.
{"formula": "C9H6Br3N", "space_group": "P-1", "property": "electric field gradients and quadrupole couplings", "method": {"name": "r²SCAN+rVV10", "program": "dft", "known_error": "In our tests on 74 crystals, 83 quadrupole couplings of various elements lay typically 10% from the measured ones, and within 25% four times in five, though small ones can be far off."}, "notes": ["The gradients are for atoms at rest. Vzz is the tensor's principal value of largest size. A coupling is the size of eQVzz/h, for the isotope's tabulated quadrupole moment Q (Stone, IAEA, INDC(NDS)-0833, 2021). A site's number counts its element's sites in the structure's order.", "Our tests had no ²H, and no ¹⁴N in a molecule. Where water or a CH₃, NH₃ or NH₄ group turns, a measured coupling is an average, and can be far smaller.", "The remaining notes are on the crystal's structure and ground state.", "In a crystal of molecules, the gap in r²SCAN+rVV10 was typically 35 to 45% narrower than by G₀W₀ in our tests."], "structure": {"cell": {"a": 7.506, "b": 7.974, "c": 9.621, "alpha": 67.79, "beta": 66.43, "gamma": 73.61}, "sites": [["C", "2i", 0.1298, 0.3469, 0.1271], ["C", "2i", 0.1648, 0.2017, 0.4597], ["C", "2i", 0.1959, 0.1083, 0.604], ["C", "2i", 0.2134, 0.1022, 0.3549], ["C", "2i", 0.2676, 0.0161, 0.1445], ["C", "2i", 0.2719, 0.9201, 0.6431], ["C", "2i", 0.2921, 0.9128, 0.3912], ["C", "2i", 0.3205, 0.8212, 0.5381], ["C", "2i", 0.3241, 0.8633, 0.2548], ["H", "2i", -0.0255, 0.3843, 0.1911], ["H", "2i", 0.1059, 0.3464, 0.4308], ["H", "2i", 0.1471, 0.3572, 0.0066], ["H", "2i", 0.215, 0.4412, 0.1217], ["H", "2i", 0.269, 0.0328, 0.0275], ["H", "2i", 0.381, 0.6768, 0.5689], ["N", "2i", 0.2002, 0.1609, 0.2057], ["Br", "2i", 0.1348, 0.2454, 0.7447], ["Br", "2i", 0.31, 0.7953, 0.8432], ["Br", "2i", 0.4211, 0.6287, 0.23]], "relaxed_in": "r²SCAN+rVV10", "starting_structure": "a measured one from the Crystallography Open Database"}, "values": {"sites": {"C1": {"Vzz_1e21_V_per_m2": 3.29, "asymmetry": 0.04}, "C2": {"Vzz_1e21_V_per_m2": 1.79, "asymmetry": 0.23}, "C3": {"Vzz_1e21_V_per_m2": 2.96, "asymmetry": 0.74}, "C4": {"Vzz_1e21_V_per_m2": -2.13, "asymmetry": 0.13}, "C5": {"Vzz_1e21_V_per_m2": -2.41, "asymmetry": 0.19}, "C6": {"Vzz_1e21_V_per_m2": 3.03, "asymmetry": 0.67}, "C7": {"Vzz_1e21_V_per_m2": 1.58, "asymmetry": 0.45}, "C8": {"Vzz_1e21_V_per_m2": 2.06, "asymmetry": 0.28}, "C9": {"Vzz_1e21_V_per_m2": 3.29, "asymmetry": 0.14}, "H1": {"Vzz_1e21_V_per_m2": 2.7, "asymmetry": 0.08, "isotope": "2H", "quadrupole_coupling_size_MHz": 0.187, "highest_NQR_line_MHz": 0.144}, "H2": {"Vzz_1e21_V_per_m2": 2.87, "asymmetry": 0.09, "isotope": "2H", "quadrupole_coupling_size_MHz": 0.198, "highest_NQR_line_MHz": 0.153}, "H3": {"Vzz_1e21_V_per_m2": 2.82, "asymmetry": 0.09, "isotope": "2H", "quadrupole_coupling_size_MHz": 0.195, "highest_NQR_line_MHz": 0.151}, "H4": {"Vzz_1e21_V_per_m2": 2.71, "asymmetry": 0.07, "isotope": "2H", "quadrupole_coupling_size_MHz": 0.187, "highest_NQR_line_MHz": 0.144}, "H5": {"Vzz_1e21_V_per_m2": 2.88, "asymmetry": 0.11, "isotope": "2H", "quadrupole_coupling_size_MHz": 0.199, "highest_NQR_line_MHz": 0.154}, "H6": {"Vzz_1e21_V_per_m2": 2.85, "asymmetry": 0.08, "isotope": "2H", "quadrupole_coupling_size_MHz": 0.197, "highest_NQR_line_MHz": 0.151}, "N": {"Vzz_1e21_V_per_m2": -7.2, "asymmetry": 0.09, "isotope": "14N", "quadrupole_coupling_size_MHz": 3.56, "highest_NQR_line_MHz": 2.75}, "Br1": {"Vzz_1e21_V_per_m2": 76.3, "asymmetry": 0.06, "Vzz_axis": "towards a neighbouring C", "isotope": "79Br", "quadrupole_coupling_size_MHz": 570, "highest_NQR_line_MHz": 285}, "Br2": {"Vzz_1e21_V_per_m2": 75.9, "asymmetry": 0.06, "Vzz_axis": "towards a neighbouring C", "isotope": "79Br", "quadrupole_coupling_size_MHz": 566, "highest_NQR_line_MHz": 283}, "Br3": {"Vzz_1e21_V_per_m2": 75.3, "asymmetry": 0.01, "Vzz_axis": "towards a neighbouring C", "isotope": "79Br", "quadrupole_coupling_size_MHz": 562, "highest_NQR_line_MHz": 281}}}, "ground_state": {"method": "r²SCAN+rVV10", "program": "dft", "energy_above_hull_meV_per_atom": 279, "magnetic_order": "none"}, "notes_on_the_results": {"notes": ["By Löwdin's projections, Br1's p orbital along the axis of Vzz holds 1.20 electrons, and the two across it 1.95 each on average; Br2's p orbital along the axis of Vzz holds 1.20 electrons, and the two across it 1.94 each on average; Br3's p orbital along the axis of Vzz holds 1.19 electrons, and the two across it 1.94 each on average. These counts move charge from anions to cations, so they compare only between sites with like neighbours, and to about 0.03 electron. In our tests such counts followed large changes of a gradient, but not always those of about 10%."]}, "run_times": {"this_property": ["r²SCAN+rVV10 single point with electric field gradients (38 atoms, 100 k-points): 12 s on 16 vCPUs (AMD EPYC).", "r²SCAN+rVV10 single point (38 atoms, 100 k-points): 18 s on 16 vCPUs (AMD EPYC).", "Together these used 8.0 vCPU-minutes."]}}